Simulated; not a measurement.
{"formula": "NaSr3SbO6", "space_group": "R-3c", "property": "Mössbauer parameters", "of": {"nucleus": "121Sb"}, "method": {"name": "r²SCAN", "program": "dft", "known_error": "In our tests its isomer shifts missed 16 measured ones by 0.5 mm/s on average, and its quadrupole couplings missed 83 measured ones of various elements, three of them Sb's, by 10% in the median."}, "notes": ["The parameters are for atoms at rest. Velocities are for the γ ray of 37.13 keV. The coupling is eQVzz, for the ground level's tabulated quadrupole moment Q of −543 mb (Stone, IAEA, INDC(NDS)-0833, 2021).", "The isomer shift is against InSb, from the density at the nucleus by a straight line that is fitted to the measured shifts of 16 sites. In our tests that line put InSb itself at +0.47 mm/s, and not at zero. How well it ranks similar crystals hasn't been tested.", "Spin–orbit coupling is left out, which can move the gradients at and beside Sb. In our tests it moved some heavy elements' by next to nothing, and Bi's in Bi₂Se₃ by over half.", "The remaining notes are on the crystal's structure and ground state.", "The gap in r²SCAN is typically 20 to 30% too narrow, by our tests."], "structure": {"cell": {"a": 9.777, "c": 11.587}, "sites": [["Na", "6a", 0, 0, 0.25], ["Sr", "18e", 0.3511, 0, 0.25], ["Sb", "6b", 0, 0, 0], ["O", "36f", 0.0249, 0.179, 0.4002]], "relaxed_in": "r²SCAN", "starting_structure": "a calculated one from the Materials Project"}, "values": {"sites": {"Sb": {"isomer_shift_mm_per_s": 7.71, "quadrupole_coupling_mm_per_s": 0.08, "Vzz_1e21_V_per_m2": -0.174, "asymmetry": 0, "Vzz_axis": "along c"}}}, "ground_state": {"method": "r²SCAN", "program": "dft", "energy_above_hull_meV_per_atom": 0, "magnetic_order": "none"}, "notes_on_the_results": {"notes": ["By Löwdin's projections, Sb's valence shell holds 0.95 s and 1.85 p electrons, of which the p orbital along the axis of Vzz holds 0.63 electrons, and the two across it 0.61 each on average. These counts move charge from anions to cations, so they compare only between sites with like neighbours, and to about 0.03 electron. In our tests an imbalance of under 0.2 electron followed the gradient poorly. In a few test crystals an s electron was worth about −19 mm/s of shift, and a p electron +1."]}, "run_times": {"this_property": ["r²SCAN single point with electric field gradients (22 atoms, 128 k-points): 14 s on 4 vCPUs (AMD EPYC).", "r²SCAN single point (22 atoms, 128 k-points): 24 s on 4 vCPUs (AMD EPYC).", "Together these used 2.5 vCPU-minutes."]}}